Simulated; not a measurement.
{"formula": "Mg6IrPd2", "space_group": "P-3m1", "property": "optical response and colour of a metal", "method": {"name": "r²SCAN", "program": "dft", "known_error": "In our tests on 21 metals, its reflectance near 633 nm missed the measured one by 4 percentage points in the median, but by 19 to 28 in copper, TiN and AuAl₂, and in an earlier test by 38 in VN."}, "notes": ["The spectrum is that of independent particles, without local fields or spin–orbit coupling. The free electrons' damping isn't calculated, but taken as 0.1 eV. The transitions between bands are smeared by 0.1 eV, and their lifetimes, which would smooth peaks and dips, are left out.", "A reflectance is a flat surface's at normal incidence, and the colour is that of its mirror reflection in daylight. They and ε are means over polarisations. The film is free-standing and has that mean ε, and the sunlight is AM1.5G. The sphere is far smaller than the wavelength, and a value for a range is a mean over photon energy.", "The lowest plasmon is taken as the first energy at which ε₁ rises through zero with an ε₂ under 2, or under 5 if that zero is sharp. The strongest peak of energy loss can lie far higher. Over 8 eV ε₁ often grazes zero, so the plasmon can be many eV wide, and another zero could have counted. Its energy hasn't been tested against measurement."], "structure": {"cell": {"a": 4.563, "c": 8.55}, "sites": [["Mg", "2c", 0, 0, 0.2988], ["Mg", "2d", "1/3", "2/3", 0.0852], ["Mg", "2d", "1/3", "2/3", 0.4373], ["Ir", "1a", 0, 0, 0], ["Pd", "2d", "1/3", "2/3", 0.7598]], "relaxed_in": "r²SCAN", "starting_structure": "a calculated one from the Alexandria database"}, "values": {"unscreened_plasma_energy_of_free_electrons_eV": 5.3, "least_unscreened_plasma_energy_over_polarisations_eV": 5.08, "polarisation_of_plasmon_and_onset": "none, as they are those of the mean ε", "lowest_plasmon_eV": 13.1, "interband_onset_eV": null, "reflectance_percent": {"450 nm": 59, "550 nm": 65, "633 nm": 65, "650 nm": 65}, "permittivity_at_633_nm": {"ε1": -9.9, "ε2": 16}, "interband_ε2": {"0.5 eV": 73, "0.75 eV": 64, "1 eV": 47, "1.25 eV": 26, "1.5 eV": 18, "2 eV": 15, "3 eV": 8.1, "5 eV": 4.3}, "plasmonic_quality_−ε1/ε2_at_633_nm": 0.62, "colour_CIELAB": {"L*": 84, "a*": -2, "b*": 5, "C*": 5}, "sunlight_absorbed_by_an_opaque_piece_percent": 30, "daylight_through_a_10_nm_film_percent": 29, "width_of_hyperbolic_range_eV": 0.0, "absorption_of_a_small_sphere_in_water_um2_per_um3": {"400 to 700 nm": 22, "700 to 1350 nm": 4.1}, "mean_interband_ε2_from_800_to_2500_nm": 45}, "ground_state": {"method": "r²SCAN", "program": "dft", "energy_above_hull_meV_per_atom": 84, "magnetic_order": "none"}, "notes_on_the_results": {"notes": ["The free electrons' plasma energy is 5.30 eV (5.4 across c and 5.1 along c). The mean ε₁ first rises through zero at 8.30 eV, but with an ε₂ of 2.2 that is too damped to count as a plasmon. With such a loss a zero counts only if its width is under a fifth of its energy, and this one's width is more than that energy. The lowest zero that is sharp, or has little loss, is the plasmon at 13.10 eV.", "The mean ε₂ of the transitions between bands is already over 1 at 0.3 eV, the lowest energy that is looked at, so no onset is given. A clear window, in which it stays under 1 just above the plasmon, is looked for only where the plasmon lies under 5 eV.", "At 633 nm, depending on the polarisation, it reflects 64% across c and 67% along c, a contrast of 2 points by the unrounded values.", "The absorption of a small sphere of it in water has no strong, clear peak between 0.5 and 5 eV, but rises to 119 μm² per μm³ by 5 eV. The sphere's plasmon needs ε₁ near −3.5 and a small ε₂."]}, "run_times": {"this_property": ["r²SCAN single point with independent-particle optics (9 atoms, 450 k-points, 119 bands, k·p interpolation between the k-points): 53 s on 4 vCPUs (AMD EPYC)."]}}